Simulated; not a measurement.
{"formula": "Yb2CoOsO6", "space_group": "P-1", "property": "Mössbauer parameters", "of": {"nucleus": "189Os"}, "method": {"name": "r²SCAN", "program": "dft", "known_error": "These runs use the DFT code's usual PAW data, as the ground state did."}, "notes": ["The parameters are for atoms at rest. Velocities are for the γ ray of 36.2 keV. They are calculated without the U, on the structure and in the magnetic order that r²SCAN+U gave. The coupling is eQVzz, for the ground level's tabulated quadrupole moment Q of +860 mb (Stone, IAEA, INDC(NDS)-0833, 2021).", "The hyperfine field rests on the calculated magnetic order, leaves out its orbital and dipolar parts, which can be as large, and isn't given as a value. It has hardly been tested at this nucleus, and may be several times off.", "The isomer shift is against a source of ¹⁸⁹Ir, from the density at the nucleus by a straight line that is fitted to the measured shifts of 5 sites. So few sites, none of them in an alloy, make the known error itself unsure, and three of them are complex ions, which we calculated in salts of our own choice. We haven't compared this nucleus's calculated couplings with measured ones.", "Spin–orbit coupling is left out, which can move the gradients at and beside Yb and Os. In our tests it moved some heavy elements' by next to nothing, and Bi's in Bi₂Se₃ by over half.", "The gradients are those of the magnetic state, whose order, uneven filling of the orbitals or slight distortion can give a site a gradient or an asymmetry that the structure's symmetry forbids.", "The gradient at Os depends on how its open d shell is filled, which spin–orbit coupling, left out here, can change. In our tests on four salts of Fe with nearly degenerate d orbitals, the splittings were mostly 1.6 to 3 times too large.", "The remaining notes are on the crystal's structure and ground state.", "The crystal's structure is within 0.1 Å of space group C2/m.", "r²SCAN binds trivalent Yb too weakly, by about 0.6 eV for each Yb atom beyond its usual error, and divalent YbCl₂ by 0.4, in our tests against measurement. It also puts Yb's filled 4f levels too high, which narrows the gap of a compound of divalent Yb or closes it.", "The magnetic orders were compared without spin–orbit coupling, which is strong on Os, and can change which is lowest.", "r²SCAN+U can choose the wrong magnetic order, or give one to a crystal that really has none.", "With a U, an order of the d orbitals can distort a crystal far more than it really does."], "caution": "The crystal's structure or ground state is in some doubt; see the notes after the results.", "values": {"sites": {"Os": {"isomer_shift_mm_per_s": 0.08, "quadrupole_coupling_mm_per_s": 2.59, "Vzz_1e21_V_per_m2": 3.64, "asymmetry": 0.29, "Vzz_axis": "at 33° to its shortest bond (to O)", "contact_hyperfine_field_T": null}}}, "structure": {"cell": {"a": 5.441, "b": 5.449, "c": 5.472, "alpha": 119.25, "beta": 90.49, "gamma": 119.29}, "sites": [["Yb", "2i", 0.2509, 0.4969, 0.7211], ["Co", "1a", 0, 0, 0], ["Os", "1f", 0.5, 0, 0.5], ["O", "2i", 0.1842, 0.8639, 0.6728], ["O", "2i", 0.2655, 0.5263, 0.145], ["O", "2i", 0.3212, 0.1375, 0.323]], "relaxed_in": "r²SCAN+U (U = 2.3 eV on Co)", "starting_structure": "a calculated one from the Alexandria database"}, "ground_state": {"method": "r²SCAN+U", "program": "dft", "energy_above_hull_meV_per_atom": 54, "magnetic_order": "antiferromagnetic", "kind_of_order_is_decided_in_this_method": false}, "notes_on_the_results": {"notes": ["At Os the calculation gives a contact hyperfine field of size 95.1 T.", "By Löwdin's projections in the DFT code, Os's d orbitals hold 5.80 electrons, and dxy + dx²−y² − (dxz + dyz)/2 − dz² is 0.00, with z along the axis of Vzz. These counts move charge from anions to cations, so they compare only between sites with like neighbours, and to about 0.03 electron. A positive imbalance makes Vzz more positive, but uneven p orbitals, which aren't counted, often outweigh it.", "The remaining notes are on the crystal's structure and ground state.", "The crystal's relaxation began in space group C2/m with 10 atoms in the primitive cell, and didn't keep that symmetry.", "The magnetic order is undecided, since the lowest states are too close to rank with confidence.", "The electrons with a U may settle in several states, and this is the lowest that a search found in this cell.", "The crystal comes out as a metal with its U, which suits insulators: a U favours moments, and an order of charges or orbitals that would open a gap can be missed."]}, "run_times": {"this_property": ["r²SCAN single point with electric field gradients (20 atoms, 810 k-points, spin-polarised): 3.2 min on 16 vCPUs (Intel Xeon).", "r²SCAN single point with electric field gradients on a coarser k-mesh as a check (20 atoms, 392 k-points, spin-polarised): 93 s on 16 vCPUs (Intel Xeon).", "r²SCAN single point (20 atoms, 36 k-points, spin-polarised): 94 s on 16 vCPUs (Intel Xeon).", "r²SCAN single point, 2 runs (20 atoms, 392 k-points, spin-polarised): 31 to 40 min each on 32 vCPUs (Intel Xeon).", "r²SCAN single point, with its SCF unconverged, 2 runs (20 atoms, 392 k-points, spin-polarised): 7.7 to 12 min each on 16 vCPUs.", "Together these used 45 vCPU-hours."]}}